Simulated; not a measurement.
{"formula": "Ta5Nb2Fe", "space_group": "Pbam", "property": "relaxed structure and formation energy", "method": {"name": "r²SCAN", "program": "dft", "known_error": "On magnetic metals in our tests, it missed measured formation enthalpies by 0.08 eV per atom and volumes by 2% on average. Its competing phases and elements may have used any of our builds. Put on one zero, their energies agreed within 0.13 meV per atom in nine of ten, but about one magnetic run in fifty ended in another state."}, "notes": ["A learned potential took the relaxation's first steps, and DFT finished it. No distortion of lower symmetry was looked for, except any that an order of spins or orbitals brings, so the crystal may be unstable against one.", "The values with spin–orbit coupling rest on a further run, with no atom moved and the spins started along c. All the others leave it out.", "The hull is built from a list of measured and predicted phases of these elements, in the same method. Most of those were relaxed by a learned potential and then loosely by DFT, which in a few left the potential's cell as it was.", "In our tests the cohesive energies of 22 transition metals missed by 0.4 eV per atom on average, and a compound carries its elements' errors in proportion.", "The states at the Fermi level are averaged over about 0.1 eV.", "A label such as Ta1 counts that element's sites, in the structure's order.", "The formation energy is relative to bcc Ta, bcc Nb and ferromagnetic bcc Fe.", "Our list of phases has no other structure of this formula, so none was compared.", "r²SCAN puts the magnetic metals Cr, Fe and Co too low in energy beside many of their compounds, so one that has been made can seem unstable, most of all where that element is among its competing phases. In our tests, the formation energies of CoSb, Co₂P, Zr₂Co, HfCo₂, FeGe, FeSi and Cr₃Si lay about 0.1 to 0.2 eV per atom above measured ones, but those of Pt's alloys with Cr or Fe (CrPt₃, FePt, FePt₃ and Fe₃Pt) lay about as far below.", "r²SCAN can give a metal moments that are too large, or that the real one lacks, and can choose the wrong order."], "caution": "Some of these results are doubtful; see the notes after them.", "values": {"formation_energy_eV_per_atom": 0.027, "energy_above_hull_meV_per_atom": 57, "cohesive_energy_eV_per_atom": 7.14, "band_gap_eV": 0.0, "states_at_fermi_level_per_eV_per_atom": 0.93, "unenhanced_sommerfeld_coefficient_mJ_per_K2_per_mol_of_atoms": 2.2, "density_g_per_cm3": 13.84, "volume_Å3_per_atom": 17.19, "magnetic_order": "ferrimagnetic", "kind_of_order_is_decided_in_this_method": false, "net_moment_μB_per_formula_unit": 0.24, "formation_energy_with_spin_orbit_eV_per_atom": 0.023, "band_gap_with_spin_orbit_eV": 0.0, "states_at_fermi_level_with_spin_orbit_per_eV_per_atom": 0.94, "dimensions_of_bonding": 3, "is_polar": false, "nearest_neighbours_Å": {"Ta–Fe": 2.71, "Ta–Nb": 2.8}, "neighbours": {"Ta1": "4 Nb at 2.80 Å, 8 Ta (4 at 2.84, 2 at 3.23 and 2 at 3.26 Å) and 2 Fe at 3.24 Å", "Ta2": "4 Nb (2 at 2.82 and 2 at 2.86 Å), 9 Ta (4 at 2.85 to 2.87 and 5 at 3.23 to 3.26 Å) and 1 Fe at 3.29 Å", "Ta3": "2 Fe at 2.71 Å, 8 Ta (6 at 2.84 to 2.87 and 2 at 3.26 Å) and 4 Nb at 3.13 to 3.37 Å", "Nb": "10 Ta at 2.80 to 3.37 Å, 2 Fe at 2.80 Å and 2 Nb at 3.26 Å", "Fe": "8 Ta (4 at 2.71, 2 at 3.24 and 2 at 3.29 Å), 4 Nb at 2.80 Å and 2 Fe at 3.26 Å"}, "lowest_mixture_of_other_formulas": [{"formula": "Ta2Nb3", "space_group": "C2/m", "share_of_atoms": 0.417, "formation_energy_eV_per_atom": -0.005, "structure_is_by_analogy": true}, {"formula": "Ta", "space_group": "P-42_1m", "share_of_atoms": 0.312, "formation_energy_eV_per_atom": -0.01, "lies_below_the_elements_reference": true, "structure_is_from": "the Materials Project"}, {"formula": "Ta7Fe6", "space_group": "R-3m", "share_of_atoms": 0.271, "formation_energy_eV_per_atom": -0.089, "structure_is_from": "the Materials Project"}], "energy_above_that_mixture_meV_per_atom": 57}, "structure": {"cell": {"a": 6.482, "b": 13.039, "c": 3.255}, "sites": [["Ta", "2a", 0, 0, 0], ["Ta", "4g", 0.0106, 0.2478, 0], ["Ta", "4h", 0.233, 0.6194, 0.5], ["Nb", "4h", 0.2501, 0.3777, 0.5], ["Fe", "2c", 0, 0.5, 0]], "relaxed_in": "r²SCAN", "before_relaxation": {"source": "a calculated one from the Alexandria database", "space_group": "Pbam", "cell": {"a": 6.513, "b": 13.079, "c": 3.254}, "sites": [["Ta", "2a", 0, 0, 0], ["Ta", "4g", 0.01, 0.2481, 0], ["Ta", "4h", 0.2327, 0.6189, 0.5], ["Nb", "4h", 0.2492, 0.3776, 0.5], ["Fe", "2c", 0, 0.5, 0]]}}, "notes_on_the_results": {"notes": ["Another order lies about as low in the rougher runs, and the net moment is small, so the kind of order isn't decided."]}, "run_times": {"relaxation_and_ground_state": ["The learned potential PET-OMat, first guess at the structure, which DFT may not use (16 atoms): 9 s on 4 vCPUs (AMD EPYC).", "r²SCAN single point, 2 runs (16 atoms): 35 s (36 k-points, spin-polarised) and 47 s (180 k-points, light settings) on 4 vCPUs (Intel Xeon).", "r²SCAN single point, 23 runs (spin-polarised): from 22 s (16 atoms, 200 k-points, light settings) to 4.2 min (64 atoms, 54 k-points, light settings) on 16 vCPUs (Intel Xeon), summing to 29 min.", "r²SCAN relaxation, 5 runs (spin-polarised): from 42 s (16 atoms, 128 k-points, 6 steps) to 4.6 min (32 atoms, 160 k-points, 5 steps) on 16 vCPUs (Intel Xeon), summing to 10 min.", "r²SCAN single point (16 atoms, 128 k-points, spin-polarised, light settings): 61 s on 16 vCPUs (Intel Xeon).", "r²SCAN single point with band energies (16 atoms, 320 k-points, bands at 170 k-points, spin-polarised): 52 s on 16 vCPUs (Intel Xeon).", "r²SCAN single point with density of states (16 atoms, 135 k-points, 1,080-point k-mesh for the density of states, spin-polarised): 60 s on 16 vCPUs (Intel Xeon).", "r²SCAN+SOC single point with density of states (16 atoms, 135 k-points, 1,080-point k-mesh for the density of states): 3.4 min on 16 vCPUs (Intel Xeon).", "Together these used 12 vCPU-hours."]}}